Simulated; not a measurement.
{"property": "capture of carriers at a defect's level", "host": "4H-SiC", "formula": "SiC", "space_group": "P6_3mc", "defect": "C on a site of Si next to an interstitial O", "symbol": "C_Si–O_i", "level": "(+1/0)", "lies_on": "the quasi-cubic site of Si", "series": ["Capture at the levels of C_Si–O_i in 4H-SiC", "Capture at the (+1/0) level of C_Si in 4H-SiC, alone and with a neighbouring defect", "Capture at the (+1/0) level of O_i in 4H-SiC, alone and with a neighbouring defect"], "method": "Every value is calculated by DFT, and not measured, in our plane-wave PAW DFT code. Each is under its method's name: the screened hybrid HSE06; DD-r²SCAN, which is r²SCAN with a share of 1/ε∞ = 0.151 of unscreened exact exchange; the middle-range hybrid HISS; or plain r²SCAN, whose gap is too narrow. The cell has 160 sites, on r²SCAN's lattice, with a shifted 2×2×2 k-mesh and smooth cutoffs centred on 510 eV (HSE06 and HISS) and 540 eV (DD-r²SCAN and r²SCAN). Each charge's start came from a search of many sites, shapes and spins in r²SCAN and HSE06, on an earlier build. HSE06 relaxed those starts. To find two states that a downhill path joins, one charge's structure is then given the other charge and relaxed. Each method relaxed both states at those spins, and followed each along the line through the minima, with closed shells kept unpolarised. Lower electronic states were searched for at both minima's structures, and not at the other points. The points take a looser SCF tolerance than the default, which moved a test's energy by under 0.2 meV. Where the carrier leaves its orbital on the defect, the difference of the two curves is extended as a straight line. Levels have Kumagai and Oba's correction (Phys. Rev. B 89, 195205), and count from that method's own band edges. The ions beyond the cell are added, as a second vibration that a point charge displaces, to the relaxation energies, Huang–Rhys factors, light, barriers and cross-sections. Cross-sections follow Alkauskas, Yan and Van de Walle (Phys. Rev. B 90, 075202), on each method's anharmonic curves. All take HSE06's electron–phonon coupling with the bands within 26 meV of the edge, uncorrected for the cell's charge, and a point charge's Sommerfeld factor at HSE06's harmonic mean mass. That analysis is by our own code. There is no spin–orbit coupling, dispersion term, vibrational entropy or narrowing of the gap by vibrations.", "lab_check": {"result": "This kind missed most of the marks that were set before it was compared with measurements. Only its levels passed. The figures are HSE06's, mostly for Si, Ge and GaN, and no gate oxide or silicon nitride was checked.", "levels": "Passed in HSE06 and DD-r²SCAN, and missed in the other two. 55 of 57 were found, and missed by 0.13 eV on average (10% of the gap), and by up to 0.67. DD-r²SCAN's missed by 0.13, HISS's by 0.18 and r²SCAN's by 0.28. Differences within a host missed by 0.14 eV, which is 90% of their mean size, though those over 0.2 eV had the right sign in 93% of pairs. The only three in oxides (Ga₂O₃ and ZnO) were all about 0.4 eV too shallow (34 to 71% of their depth). HSE06's gaps of GaN and AlN are 8% too narrow, and the other hybrids' 5 to 16% too wide. Oxides' gaps may be further off.", "relaxation_energies": "Missed. 20 were too large by 0.17 eV on average (53% of the measured mean), as an offset and not a factor, and the other hybrids' were larger still. In GaN about 0.07 eV of that comes from how the measured ones are defined. Changes within a host were good to 28%, and those over 0.1 eV had the right sign in 96% of pairs. Ten phonon energies were 37% too low, largely as they leave out the ions beyond the cell.", "light": "Missed. All 16 energies were too low, by 0.45 eV on average (17%; DD-r²SCAN's missed by 12% and HISS's by 11%) and by up to 1.3 in ZnO, though changes over 0.2 eV within a host all had the right sign. Ten widths in GaN were within 11% on average, but their order was unreliable.", "cross_sections": "Missed badly. 30 of 44 got a value. The 16 that release under three times their relaxation energy were off by a median factor of 10, and by up to 10⁵. The other 14 were off by a median factor of about 6,000, and by up to 10¹⁰ or more, nearly all too low, as were all 7 at attractive centres.", "barriers": "Missed. The cross-sections' own had a value for only 11, which missed by 0.02 eV on average, or as much as their size. Of the 16 classical barriers on the curves, 8 were under 0.1 eV, and the rest were 0.12 to 2.3 eV. So a high barrier or a small cross-section here doesn't show that the real capture is slow."}, "known_error": "A random sample, of 69 levels of 25 defects, was repeated in HSE06 in a cell about twice as large, at one k-point. In gaps over 2 eV the levels moved by 0.3% of the gap on average, the relaxation energies by 1.5% of their mean and the barriers by 5% of theirs. In narrower gaps those were 1.3%, 7% and 27%, the last mostly in a few cases. Cross-sections typically moved under twofold, but at worst by over 10⁵ (in Ge). By the later, fuller set of those repeats, about one in nine distances between the minima, and one in seven Huang–Rhys factors, moved by 10% or more. Searching 26 crossings in all coordinates changed their barriers by about 20% of their mean, and lowered 5 by over 0.1 eV. In a small cell, VASP's HSE06 repeated 172 sums of the two relaxation energies to 0.3% of their mean in the wider gaps, and to 0.5% in the narrower. In one more it ended in another electronic state, and was 55% higher. A barrier that rests on an extended curve is rough. Searching 61 defects again, with three times the random moves, found a lower state at 7 of their 183 stable charges (4%).", "definitions": "Q is the mass-weighted distance along the straight line from the higher charge's minimum (x = 0) to the lower's (x = 1). A charge's relaxation energy is its energy at the other's structure above its own minimum. Its phonon energy is from the cell's curvature along Q about that minimum, and its Huang–Rhys factor counts the phonons in its relaxation. A barrier on the curves is the least classical energy at which the two states meet, with the carrier at its band's edge. Tunnelling or a crossing off the line can make a real activation energy far lower, and a repulsive centre's field adds to it. Marcus's is (released − λ)²/4λ, for the mean relaxation energy λ, where the two are within twofold. A capture is inverted if it releases more than the final charge's relaxation energy. Light's energies are vertical ones, between the level and that band's edge. They're given where they lie in the gap and both charges keep the carrier on the defect, and don't show that it glows. A width is at half height, for a Gaussian. It takes one vibration along the line for all those in the cell, and so is narrower than they would give wherever soft and stiff ones both take part. A cross-section is for direct capture by many phonons alone, into one final structure, and is the coefficient over √(3kT/m), with the density-of-states mass. It leaves out capture through excited or hydrogen-like states, other vibrations, Auger capture and light, so a real one can be far larger. The carrier is taken to be in its band, though many oxides trap holes by themselves. A host's atom between the sites, with an empty site beside it, has sometimes just swung aside by about 1 Å, with its bonds whole. A small v is a vacancy.", "notes_with_values_in_HSE06_unless_they_name_another_method": ["Some of these results are doubtful; see the notes after them."], "band_gap_eV": {"HSE06": 3.14, "DD-r²SCAN": 3.5, "HISS": 3.68, "r²SCAN": 2.61}, "level_above_valence_band_eV": {"HSE06": 1.03, "DD-r²SCAN": 1.26, "HISS": 1.41, "r²SCAN": 0.71}, "distance_between_the_minima_u½Å": {"HSE06": 3.48, "DD-r²SCAN": 3.43, "HISS": 3.49, "r²SCAN": 3.42}, "longest_move_of_an_atom_Å": {"HSE06": 0.43, "DD-r²SCAN": 0.43, "HISS": 0.43, "r²SCAN": 0.43}, "part_of_each_relaxation_energy_from_ions_beyond_the_cell_eV": 0.09, "states": [{"charge": 1, "net_spin_μB": 1, "structure_in_HSE06": "One C lies on a 4-fold site of Si, with 4 C at 1.50 to 1.68 Å. One O lies 0.73 Å from a 4-fold site of C, with 1 C at 1.38 Å and 2 Si at 1.76 to 1.79 Å. Those two atoms are 2.45 Å apart. Of the host's other atoms, these have drawn apart: Si–C from 1.90 to 2.58 Å and C–Si from 1.88 to 2.61 Å.", "relaxation_is_a_rough_one_from_an_extended_curve_in": "HSE06, DD-r²SCAN and r²SCAN", "relaxation_energy_eV": {"HSE06": 1.43, "DD-r²SCAN": 1.52, "HISS": 1.62, "r²SCAN": 1.32}, "phonon_energy_meV": {"HSE06": 41, "DD-r²SCAN": 42, "HISS": 44, "r²SCAN": 40}, "Huang_Rhys_factor": {"HSE06": 34.0, "DD-r²SCAN": 35.0, "HISS": 36.0, "r²SCAN": 31.0}}, {"charge": 0, "net_spin_μB": 0, "structure_in_HSE06": "One C lies on a 4-fold site of Si, with 4 C at 1.56 to 1.68 Å. One O lies 0.91 Å from a 4-fold site of C, with 1 C at 1.40 Å and 2 Si at 1.60 to 1.98 Å. Those two atoms are 2.46 Å apart. Of the host's other atoms, these have drawn apart: Si–C from 1.90 to 2.81 Å.", "relaxation_energy_eV": {"HSE06": 1.47, "DD-r²SCAN": 1.49, "HISS": 1.56, "r²SCAN": 1.41}, "phonon_energy_meV": {"HSE06": 64, "DD-r²SCAN": 65, "HISS": 66, "r²SCAN": 63}, "Huang_Rhys_factor": {"HSE06": 22.0, "DD-r²SCAN": 22.0, "HISS": 23.0, "r²SCAN": 22.0}}], "electron_capture": {"reaction": "C_Si–O_i(+1) + e⁻ → C_Si–O_i(0)", "centre": "attractive", "energy_released_eV": {"HSE06": 2.11, "DD-r²SCAN": 2.24, "HISS": 2.27, "r²SCAN": 1.89}, "barrier_on_the_curves_eV": {"HSE06": "not found, as the level stops moving", "DD-r²SCAN": "not found, as the level stops moving", "HISS": "not found, as the level stops moving", "r²SCAN": "not found, as the level stops moving"}, "Marcus's_barrier_eV": {"HSE06": 0.07, "DD-r²SCAN": 0.09, "HISS": 0.07, "r²SCAN": 0.05}, "emitted_light_eV": {"HSE06": 0.64, "DD-r²SCAN": 0.75, "HISS": 0.71, "r²SCAN": 0.49}, "no_cross_section": "No usable electron–phonon coupling was obtained."}, "hole_capture": {"reaction": "C_Si–O_i(0) + h⁺ → C_Si–O_i(+1)", "centre": "neutral", "energy_released_eV": {"HSE06": 1.03, "DD-r²SCAN": 1.26, "HISS": 1.41, "r²SCAN": 0.71}, "barrier_rests_on_an_extended_curve_in": "HSE06, DD-r²SCAN, HISS and r²SCAN", "barrier_on_the_curves_eV": {"HSE06": 0.05, "DD-r²SCAN": 0.02, "HISS": 0.02}, "Marcus's_barrier_eV": {"HSE06": 0.03, "DD-r²SCAN": 0.01, "HISS": 0.0, "r²SCAN": 0.08}, "absorbed_light_that_frees_the_carrier_eV": {"HSE06": 2.5, "DD-r²SCAN": 2.75, "HISS": 2.97, "r²SCAN": 2.12}, "direct_multiphonon_cross_section_at_300_K_cm²": {"HSE06": 2.7e-15, "DD-r²SCAN": 6.9e-15, "HISS": 6.8e-15, "r²SCAN": 1.4e-16}, "its_range_among_the_hybrids_in_decades": 0.4, "in_HSE06": {"coupling_eV_per_u½Å": 0.019, "coupling_taken_at": "C_Si–O_i(+1)", "Sommerfeld_factor_at_300_K": 1.0, "coefficient_at_300_K_cm³_per_s": 2.4e-08, "cross_section_cm²": {"150 K": 3.2e-15, "450 K": 2.6e-15}, "its_activation_energy_near_300_K_eV": 0.0}}, "agreement_between_methods": {"the_level_lies": {"in the gap's lower half": "HSE06, DD-r²SCAN, HISS and r²SCAN"}, "the_electron's_capture_is": {"inverted": "HSE06, DD-r²SCAN, HISS and r²SCAN"}, "the_hole's_capture_is": {"not inverted": "HSE06, DD-r²SCAN, HISS and r²SCAN"}, "range_of_λ_among_the_hybrids_as_percent_of_its_mean": 9}, "atoms_in_HSE06": {"orbital_that_takes_the_carrier": "By Löwdin's projections at x = 0.5 and one k-point, which can make like atoms differ, it has 55% on C2 (mostly p), 8% on O1 (mostly p) and 6% on C8 (mostly p), and 4% on the half of the atoms that is furthest from the defect.", "bonds_and_near_distances_that_change_most_Å_from_+1_to_0": ["C2–Si2 2.612 → 1.930", "Si2–O1 1.785 → 1.980", "Si1–O1 1.759 → 1.604", "Si2–C7 1.824 → 1.917", "Si3–C8 1.942 → 1.850", "C6–Si2 1.818 → 1.885"], "columns": "atom | place at x = 0, in Å from the defect's middle | move to x = 1, in Å | moments at x = 0 and 1, in μB | Bader charges likewise", "nearest_atoms": ["C1 | -1.05 -0.22 0.58 | 0.12 -0.02 0.03 | 0.03 0.00 | 0.09 0.09", "O1 | 1.05 0.22 -0.58 | -0.12 0.01 -0.33 | 0.09 0.00 | -1.57 -1.52", "C2 | 0.04 0.74 0.20 | 0.35 -0.20 0.15 | 0.55 0.00 | -0.23 -0.79", "C3 | -0.96 -0.23 2.22 | 0.04 -0.01 0.02 | 0.04 0.00 | -2.09 -2.10", "C4 | -2.35 0.57 -0.05 | 0.10 -0.01 -0.01 | 0.04 0.00 | -2.07 -2.10", "C5 | -0.90 -1.77 -0.05 | 0.01 -0.01 0.00 | 0.00 0.00 | -2.07 -2.09", "Si1 | 0.74 0.59 -2.27 | -0.06 0.03 -0.17 | 0.03 0.00 | 2.95 2.98", "Si2 | 2.40 -0.36 0.43 | -0.26 0.11 0.15 | 0.02 0.00 | 2.94 2.89", "C6 | 2.25 -2.07 -0.17 | -0.05 0.07 0.03 | 0.00 0.00 | -2.87 -2.83", "C7 | 3.79 0.65 -0.18 | -0.12 -0.01 0.04 | 0.00 0.00 | -2.87 -2.81", "C8 | 2.16 -0.21 2.28 | 0.08 -0.04 0.18 | 0.01 0.00 | -2.83 -2.88", "Si3 | 3.73 -1.12 2.98 | 0.03 -0.01 0.06 | 0.00 0.00 | 2.83 2.87"]}, "curves_in_HSE06": {"columns": "x | Q in u½Å | the cell's energy in eV above its own minimum, of C_Si–O_i(+1) | of C_Si–O_i(0). Brackets mark a point that the curve leaves out, as one charge's electrons are changing their state there or before it, and a dash one that wasn't obtained.", "points": ["-0.89 | -3.10 | 2.576 | (3.214)", "-0.66 | -2.29 | 1.394 | 2.279", "-0.44 | -1.54 | 0.610 | 1.716", "-0.29 | -1.02 | 0.251 | 1.495", "0.00 | 0.00 | 0.000 | 1.382", "0.25 | 0.87 | 0.121 | 1.276", "0.50 | 1.74 | 0.364 | 0.851", "0.75 | 2.61 | 0.702 | 0.289", "1.00 | 3.48 | (1.225) | 0.000", "1.19 | 4.13 | (1.525) | 0.244", "1.29 | 4.48 | – | 0.624", "1.41 | 4.91 | – | 1.434", "1.53 | 5.33 | – | 2.644"]}, "host_crystal": {"primitive_cell_Å": ["3.0779 0.0000 0.0000", "-1.5390 2.6655 0.0000", "0.0000 0.0000 10.0772"], "supercell_matrix": [[0, 4, 0], [2, -1, -1], [-5, -2, 0]], "nearest_image_Å": 12.3, "means_over_directions_in_r²SCAN": {"optical_permittivity": 6.64, "static_permittivity": 10.0, "mean_longitudinal_optical_phonon_meV": 121}, "masses_of_one_band_and_valley_in_HSE06": {"electron": {"density_of_states": 0.35, "harmonic_mean": 0.34}, "hole": {"density_of_states": 1.6, "harmonic_mean": 0.68}}}, "notes_on_the_results": {"notes_with_values_in_HSE06_unless_they_name_another_method": ["The search for starts, in HSE06 or r²SCAN, met a state well under its own lowest C_Si–O_i(+1), at this charge or another, in which the host had rearranged further or another defect had formed. That state wasn't taken as a start.", "In HSE06, DD-r²SCAN, HISS and r²SCAN the level stops moving along the line before it reaches the conduction band. An excited state, which an extended curve may follow, or other motions could still take it there, so this doesn't show that electrons are captured slowly.", "In HISS the carrier changes its orbital on the defect between the minima. The curves keep to one orbital, so barriers beyond that change are less sure."]}, "run_times": ["HSE06 relaxation and search for lower electronic states in our DFT code, 3 runs (161 atoms): 24 to 39 s each on one H100.", "HSE06 in our DFT code: both charges' relaxations, the points of both curves, and the searches for lower electronic states (161 atoms): 187 s on one H100.", "HSE06 relaxation of the perfect supercell, and band edges in the primitive cell, in our DFT code (160 atoms): 17 s on one H200.", "HSE06 electron–phonon couplings with the band edges in our DFT code (161 atoms): 148 s on one H100.", "DD-r²SCAN in our DFT code: both charges' relaxations, the points of both curves, and the searches for lower electronic states (161 atoms): 269 s on one H100.", "DD-r²SCAN relaxation of the perfect supercell, and band edges in the primitive cell, in our DFT code (160 atoms): 22 s on one H200.", "HISS in our DFT code: both charges' relaxations, the points of both curves, and the searches for lower electronic states (161 atoms): 273 s on one H100.", "HISS relaxation of the perfect supercell, and band edges in the primitive cell, in our DFT code (160 atoms): 24 s on one H200.", "r²SCAN in our DFT code: both charges' relaxations, the points of both curves, and the searches for lower electronic states (161 atoms): 1,189 s on 32 vCPUs (AMD EPYC 9755).", "r²SCAN relaxation of the perfect supercell, and band edges in the primitive cell, in our DFT code (160 atoms): 27 s on 32 vCPUs (AMD EPYC)."]}